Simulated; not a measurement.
{"formula": "Cs2Li2CdF6", "space_group": "C2/m", "property": "spin–orbit splittings at the band edges", "method": {"name": "r²SCAN with spin–orbit coupling", "program": "dft", "known_error": "In our tests on 11 semiconductors with no atom heavier than tellurium, r²SCAN's split-off energies were typically 5% under the measured ones (in Carrier and Wei, arXiv:cond-mat/0403409), while its gaps are usually too narrow, and its spin splittings have had only one test against measurement (Sakano et al., arXiv:1205.3005)."}, "notes": ["The bands, and so the gap, were made self-consistent with spin–orbit coupling, with no atom moved.", "The crystal has an inversion, which with time reversal keeps every level twofold, so no band's spins are split.", "The remaining notes are on the crystal's structure and ground state.", "The gap of a halide in r²SCAN is typically 25 to 35% too narrow, by our tests."], "values": {"r²SCAN_gap_without_the_coupling_eV": 5.94, "r²SCAN_gap_with_the_coupling_eV": 5.93, "valence_top_at": "Γ", "conduction_bottom_at": "Γ", "valence_spin_splitting_meV": 0, "valence_spin_splitting_coefficient_α_eV_Å": 0, "conduction_spin_splitting_meV": 0, "conduction_spin_splitting_coefficient_α_eV_Å": 0}, "structure": {"cell": {"a": 10.686, "b": 6.147, "c": 6.677, "beta": 119.69}, "sites": [["Cs", "4i", 0.2225, 0, 0.6732], ["Li", "4i", 0.4162, 0, 0.2426], ["Cd", "2a", 0, 0, 0], ["F", "4i", 0.241, 0, 0.2078], ["F", "8j", 0.0004, 0.2525, 0.2416]], "relaxed_in": "r²SCAN", "starting_structure": "a calculated one from the Alexandria database"}, "ground_state": {"method": "r²SCAN", "program": "dft", "energy_above_hull_meV_per_atom": 64, "magnetic_order": "none"}, "notes_on_the_results": {"notes": ["Without the coupling, neither edge is a threefold level that lies clear of the other bands, so no split-off energy is given."]}, "run_times": {"this_property": ["r²SCAN+SOC single point with band energies (11 atoms, 48 k-points, with a search for the band edges over many further k-points): 15 s on 16 vCPUs (Intel Xeon)."]}}